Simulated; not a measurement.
{"formula": "CaZnSi2O6", "space_group": "C2/c", "property": "point defect", "of": {"defect": "Si vacancy"}, "method": {"name": "r²SCAN supercell at one k-point, searched from several starting structures in PBEsol, corrected for its size, and set against HSE06's band edges", "program": "VASP 6.6.1, with our DFT code for the band edges and the permittivity, and pydefect 0.10.1 for the correction", "known_error": "This sort of defect wasn't checked systematically, but donors' levels deeper than 0.1 eV were 0.4 eV from measured ones on average, and anion vacancies' 0.6 eV; formation energies were 0.5 eV off for Schottky and Frenkel pairs, nearly all in halides, and a like calculation of neutral oxygen vacancies was 0.8 eV off."}, "notes": ["Charges from +2 to −4 were calculated, in a supercell of 80 atoms whose images lie 9.8 Å apart. There, at one mean-value k-point, away from Γ, VASP relaxed 66 defect structures with PBEsol, and then, with r²SCAN, the best at each charge that the defect held. A relaxation stops, often at its first step in the second functional, once it is predicted to gain under 4 meV more in the first or 8 meV in the second, and that gain is counted. One that runs out of steps may have up to 50 meV left. The size correction (after Kumagai and Oba) uses a static permittivity of 8.1 to 10.8 by axis.", "At a charge of −2 or above, the vacancy's holes can bond the anions around it in many ways. So further starting structures brought those anions together, or moved one towards the empty site. The most promising new structures, if any, were also relaxed in r²SCAN, and count where it finds them clearly lower. A still lower one isn't ruled out.", "The remaining notes are on the crystal's structure and ground state.", "The gap in r²SCAN is typically 20 to 30% too narrow, by our tests."], "caution": "Some of these results are doubtful; see the notes after them.", "values": {"host_band_gap_eV": 6.17, "stable_charges": null, "transition_levels": [{"charges": "+2/+1", "above_valence_band_eV": 0.78, "below_conduction_band_eV": 5.39}, {"charges": "+1/0", "above_valence_band_eV": 1.35, "below_conduction_band_eV": 4.83}, {"charges": "0/-1", "above_valence_band_eV": 2.4, "below_conduction_band_eV": 3.77}, {"charges": "-1/-2", "above_valence_band_eV": null, "below_conduction_band_eV": null}, {"charges": "-2/-3", "above_valence_band_eV": null, "below_conduction_band_eV": null}, {"charges": "-3/-4", "above_valence_band_eV": 5.14, "below_conduction_band_eV": 1.03}], "formation_energy_with_fermi_level_at_valence_band_top_eV": {"+2": 2.64, "+1": 3.42, "0": 4.77, "-1": 7.17, "-2": null, "-3": 13.1, "-4": 18.24}, "formation_energy_with_fermi_level_in_mid_gap_eV": null, "growth_for_these_energies": {"favours_the_defect": "most", "chemical_potentials_from_elements_at_0_K_eV": {"Si": -6.86}, "in_equilibrium_with": ["the phases into which the crystal would decompose, in its place", "O₂ gas at 1000 K and 1 bar", "solid SiO₂ from the Materials Project"]}, "opposite_growth": {"chemical_potentials_from_elements_at_0_K_eV": {"Si": -2.29}, "in_equilibrium_with": ["the phases into which the crystal would decompose, in its place", "elemental Zn", "solid SiO₂ from the Materials Project", "solid Zn₂SiO₄ from the Materials Project"], "adds_to_formation_energy_eV": 4.58}, "unpaired_electrons": {"+2": 0, "+1": 1, "0": 2, "-1": 1, "-2": 0, "-3": 1, "-4": 0}}, "structure": {"cell": {"a": 9.815, "b": 8.95, "c": 5.256, "beta": 105.93}, "sites": [["Ca", "4e", 0, 0.2009, 0.25], ["Zn", "4e", 0, 0.5943, 0.25], ["Si", "8f", 0.2136, 0.0927, 0.7699], ["O", "8f", 0.1164, 0.4111, 0.1439], ["O", "8f", 0.1396, 0.2492, 0.6775], ["O", "8f", 0.1499, 0.0186, 0.005]], "relaxed_in": "r²SCAN", "starting_structure": "a measured one from the Crystallography Open Database"}, "ground_state": {"method": "r²SCAN", "program": "our DFT code", "energy_above_hull_meV_per_atom": 10, "magnetic_order": "none"}, "notes_on_the_results": {"notes": ["Aligned by the mean electrostatic potential, HSE06's valence-band top lies 0.92 eV below r²SCAN's, and its conduction-band bottom 0.29 eV above r²SCAN's, whose gap is 4.97 eV with the supercell's settings. Unless it is said below, a deep level stays put while those edges move, so its depth changes by that edge's shift.", "At a charge of −4, its 4 nearest O (at first 1.59 to 1.69 Å away) move by 0.2 to 0.6 Å outwards. At a charge of −3, with one unpaired electron and 82% of the atoms' spin on one O, one Si atom nearby moves 1.1 Å, to lie between two empty sites, and then has 4 O at 1.61 to 1.70 Å. At a charge of −1, with one unpaired electron and 90% of the atoms' spin on two O, one O atom nearby moves 1.4 Å, and then has 1 O at 1.36 Å. At a charge of 0, with two unpaired electrons and 87% of the atoms' spin on two O, one O atom nearby moves 1.3 Å towards the site, and then has 1 O at 1.24 Å. At a charge of +1, with one unpaired electron and 73% of the atoms' spin on two O, one O atom nearby moves 1.7 Å, into the empty site, and then has 2 O at 1.35 to 1.38 Å.", "At a charge of −2 it or the atoms near it can rearrange, but the best such structure that was found misses being stable by 0.25 eV where it comes nearest: one O atom nearby moves 1.9 Å, and then has 1 O at 1.47 Å.", "These energies put the crystal 10 meV per atom above its competing phases of other formulas, which is within the functional's error, so it is taken as level with them, which narrows the chemical potentials' range or fixes them.", "The following capture's numbers are only for information, and aren't settled, since the energy of one of its two charges isn't. At a charge of −2 the defect can capture a hole from the valence-band top, which frees 3.21 eV. The atoms then rearrange, by 10.3 amu^½ Å in mass-weighted distance, and give 1.61 eV to phonons, so the emission peaks at 1.60 eV. Of that relaxation, 0.33 eV is the correction for the cell's size, mostly for the ions' polarisation beyond it. The motion and its forces are only those within the cell. An atom moves by 1.5 Å or more, so that distance is too long if a like site lies nearer. By the forces that set off that motion, the phonons' mean energy is 45 meV, and so the Huang–Rhys factor is 35. That makes the band 0.64 eV wide at half its height in the cold, and 0.76 eV at 300 K. The two states' parabolas cross 0.40 eV up, which is the classical barrier to capture without light. Any error in HSE06's gap passes into these energies. This capture is at the level (−1/−2), 3.21 eV above the valence-band top and 2.96 eV below the conduction-band bottom. That isn't among the levels above, since the state at a charge of −2 misses being stable by 0.25 eV where it comes nearest. In that state, one O atom nearby moves 1.9 Å, and then has 1 O at 1.47 Å.", "The closed shell at a charge of −2 came out unstable beside a stable open one, from whose structure it wasn't started. So a lower form or spin of it may have been missed, and its energy and levels aren't settled. That charge may be the lowest in mid-gap, so the energy there isn't settled.", "These numbers aren't settled, and are only for information. The charges that came out stable are +2, +1, 0, −1, −3 and −4. With the Fermi level at the valence-band top, the formation energy came out at 10.39 eV at a charge of −2. Counted from the valence-band top, the runs put the level (−1/−3) at 2.96 eV. In mid-gap the formation energy came out at 3.84 eV.", "O₂ is taken as no richer than at 1000 K and 1 bar, and all else is at 0 K. With the Fermi level less than 1.81 eV below the conduction-band bottom its energy is below zero, so it would form until it had pushed the Fermi level back.", "The size correction reaches 4.2 eV, so the energy at a charge of −3 and −4 is less sure. The level (+2/+1) lies inside r²SCAN's own valence band, and would leave the gap if it moved with that edge to HSE06's. Its structure at a charge of +2 isn't described here, and may differ by bonds that are broken or made. Each charge's spin was chosen at a k-point that splits degenerate levels, and in PBEsol unless another came close there, so a higher one may be the true one. Only the nearest neighbours are listed, so longer bonds may be left out. HSE06 often makes so wide a gap too narrow, by a few tenths of an eV or, in the widest, by over 2 eV, so levels may lie further from one edge or both than is given, and one just inside the true gap may be missed. The edges' error also passes into the formation energies of charged states, and of those with a shallow or localised carrier."]}, "run_times": {"this_property": ["Our DFT code, r²SCAN single point (20 atoms, 45 k-points): 12 s on 4 vCPUs (AMD EPYC).", "Our DFT code, HSE06 single point with band energies (20 atoms, 30 k-points, bands at 2 k-points): 49 s on 16 vCPUs (AMD EPYC).", "Our DFT code, r²SCAN single point with band energies (20 atoms, 90 k-points, bands at 4 k-points): 29 s on 4 vCPUs (AMD EPYC).", "Our DFT code, r²SCAN DFPT Γ-point phonons, permittivity and Born charges with their ground state (20 atoms, 45 k-points, further k-points of its own for the field's response): 28 s on 16 vCPUs (AMD EPYC).", "pydefect, finite-size charge corrections, 58 runs: 2 to 4 s each on 4 vCPUs, summing to 2.8 min.", "Its runs, timed or not, include those on the perfect crystal, and any on an element, but not those behind its hull of competing phases."]}}